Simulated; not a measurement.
{"formula": "AgCrTe2", "space_group": "R3m", "property": "effective masses", "method": {"name": "HSE06 without spin–orbit coupling or phonons, as the bare bands' conductivity masses, averaged over each edge's carriers at 300 K", "program": "dft"}, "notes": ["The masses are averaged over any magnetic domains, with the moments held in their order, which a real crystal may have lost at 300 K.", "Holes at 300 K, from the DFT code's levels in HSE06, without spin–orbit coupling, which isn't set up here for magnets. The sums are on a k-mesh of 43,200 points, which is filled where there are carriers. HSE06's levels were found at 211 distinct points, and give a gap of 0.47 eV.", "HSE06 can open a false gap in a magnetic chalcogenide, pnictide or intermetallic compound of V, Cr, Fe, Co or Ni that is really a metal, or make a real gap far too wide: in one of our tests three times the measured one.", "The remaining notes are on the crystal's structure and ground state.", "r²SCAN+rVV10 can choose the wrong magnetic order, or give one to a crystal that really has none."], "caution": "Some of these results are doubtful; see the notes after them.", "structure": {"cell": {"a": 4.056, "c": 21.766}, "sites": [["Ag", "3a", 0, 0, 0], ["Cr", "3a", 0, 0, 0.1455], ["Te", "3a", 0, 0, 0.4092], ["Te", "3a", 0, 0, 0.877]], "relaxed_in": "r²SCAN+rVV10", "starting_structure": "a calculated one from the Materials Project"}, "values": {"electron_mass_mₑ": 0.91, "electron_mass_in_the_lightest_direction_mₑ": 0.7, "electron_mass_in_the_heaviest_direction_mₑ": 2.3, "electron_density_of_states_mass_mₑ": 3.5, "effective_density_of_conduction_states_at_300_K_per_cm3": 1.6e+20, "hole_mass_mₑ": 0.48, "hole_mass_in_the_lightest_direction_mₑ": 0.37, "hole_mass_in_the_heaviest_direction_mₑ": 1.1, "hole_density_of_states_mass_mₑ": 0.81, "effective_density_of_valence_states_at_300_K_per_cm3": 1.8e+19}, "ground_state": {"method": "r²SCAN+rVV10", "program": "dft", "energy_above_hull_meV_per_atom": 39, "magnetic_order": "antiferromagnetic"}, "notes_on_the_results": {"notes": ["Electrons at 300 K, from the DFT code's levels in HSE06, without spin–orbit coupling, which isn't set up here for magnets. The sums are on a k-mesh of 13,872 points, which is filled where there are carriers. HSE06's levels were found at 783 distinct points, and give a gap of 0.47 eV.", "Over all their valleys, the conductivity mass is 0.70 mₑ in the ab plane and 2.29 along c, with a harmonic mean of 0.91. The density-of-states mass is 3.50 mₑ, and so the complexity factor is 7.5, which is that mass over the conductivity mass's harmonic mean in all three directions, both unrounded, to the power 3/2. Among the calculated states within 0.1 eV of the edge and the valleys within 0.2 eV, the next band of its spin lies at least 0.51 eV higher at the same wavevector.", "HSE06 can misplace one valley against another by 0.1 eV. The assured values, the least that are left with any one moved that far, though none beyond 0.2 eV is moved towards the edge, are 1.25 mₑ for the density-of-states mass and 5.5 for the complexity factor. With such a move either way, of the farther valleys too, or with none, the conductivity mass is estimated at 0.35 to 0.78 mₑ in whichever direction is then lightest, and 0.56 to 3.27 in the heaviest.", "The magnetic cell is twice as large as the crystal's primitive cell. That folds the bands, so the next band can be the same one, brought from another wavevector.", "Over all their valleys, the conductivity mass is 0.37 mₑ in the ab plane and 1.14 along c, with a harmonic mean of 0.48. The density-of-states mass is 0.81 mₑ, and so the complexity factor is 2.2, which is that mass over the conductivity mass's harmonic mean in all three directions, both unrounded, to the power 3/2. Somewhere among the calculated states within 0.1 eV of the edge, the band meets the next of its spin.", "Spin–orbit coupling, which is left out, takes much of r²SCAN+rVV10's gap, so the real masses may be far from these, and even several times lighter.", "The remaining notes are on the crystal's structure and ground state.", "Calculated moments can open a gap as narrow as this crystal's in one that is really a metal, as r²SCAN's do in TaSe₂, though a real gap may also be wider."], "on_the_method": {"known_error": "We have no test on magnets or on so narrow a gap, and in our tests on 15 crystals without moments and with gaps over 1 eV, HSE06's electron masses were typically 10% from the measured ones, while holes' are less sure."}}, "run_times": {"this_property": ["HSE06 single point with band energies, 61 runs (8 atoms, 49 k-points, spin-polarised): from 65 s (bands at 2 k-points) to 10 min (bands at 20 k-points) on 16 vCPUs, summing to 5.3 h.", "PBEsol+U single point, 6 runs (8 atoms, 16 k-points, spin-polarised): 4 to 10 s each on 4 vCPUs, summing to 42 s.", "PBEsol+U search for the lowest filling of the orbitals (8 atoms, 16 k-points, spin-polarised, light settings): 23 s on 4 vCPUs (AMD EPYC).", "Together these used 85 vCPU-hours."]}}